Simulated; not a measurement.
{"formula": "Ta2Nb10InSn3", "space_group": "Pmmm", "property": "Mössbauer parameters", "of": {"nucleus": "119Sn"}, "method": {"name": "r²SCAN", "program": "dft", "known_error": "In our tests its isomer shifts missed 27 measured ones by 0.12 mm/s on average, and its splittings were typically a quarter off, and too large for tin(II)."}, "notes": ["The parameters are for atoms at rest. Velocities are for the γ ray of 23.87 keV. The splitting has the sign of eQVzz, for the excited level's tabulated quadrupole moment Q of −132 mb (Stone, IAEA, INDC(NDS)-0833, 2021). A site's number counts its element's sites in the structure's order.", "The isomer shift is against CaSnO₃ or SnO₂, from the density at the nucleus by a straight line that is fitted to the measured shifts of 27 sites. How well it ranks similar crystals hasn't been tested.", "Spin–orbit coupling is left out, which can move the gradients at and beside Ta, In and Sn. In our tests it moved some heavy elements' by next to nothing, and Bi's in Bi₂Se₃ by over half.", "Where the asymmetry is near 1, the signs and Vzz's axis say little."], "structure": {"cell": {"a": 5.286, "b": 5.371, "c": 10.516}, "sites": [["Ta", "2m", 0, 0.2504, 0], ["Nb", "2n", 0, 0.2513, 0.5], ["Nb", "2s", 0.5, 0, 0.1238], ["Nb", "2s", 0.5, 0, 0.3782], ["Nb", "4x", 0.2408, 0.5, 0.2483], ["In", "1h", 0.5, 0.5, 0.5], ["Sn", "1f", 0.5, 0.5, 0], ["Sn", "2q", 0, 0, 0.25]], "relaxed_in": "r²SCAN", "starting_structure": "a calculated one, made by putting other elements into a structure from the Materials Project or the Crystallography Open Database and relaxing it with the learned potential PET-OMat"}, "values": {"sites": {"Sn1": {"isomer_shift_mm_per_s": 1.35, "quadrupole_splitting_mm_per_s": -0.21, "Vzz_1e21_V_per_m2": 2.21, "asymmetry": 0.89, "Vzz_axis": "along b"}, "Sn2": {"isomer_shift_mm_per_s": 1.38, "quadrupole_splitting_mm_per_s": -0.15, "Vzz_1e21_V_per_m2": 1.73, "asymmetry": 0.39, "Vzz_axis": "along b"}}, "mean_isomer_shift_mm_per_s": 1.37}, "ground_state": {"method": "r²SCAN", "program": "dft", "energy_above_hull_meV_per_atom": 33, "magnetic_order": "none"}, "notes_on_the_results": {"notes": ["By Löwdin's projections, Sn1's valence shell holds 1.20 s and 3.04 p electrons, of which the p orbital along the axis of Vzz holds 1.00 electrons, and the two across it 1.02 each on average; Sn2's valence shell holds 1.19 s and 3.02 p electrons, of which the p orbital along the axis of Vzz holds 0.99 electrons, and the two across it 1.02 each on average. These counts move charge from anions to cations, so they compare only between sites with like neighbours, and to about 0.03 electron. In our tests an imbalance of under 0.2 electron followed the gradient poorly. In a few test crystals an s electron was worth about +3.6 mm/s of shift, and a p electron −0.4."]}, "run_times": {"this_property": ["r²SCAN single point with electric field gradients, 2 runs (16 atoms): 15 s (294 k-points) and 25 s (648 k-points) on 16 vCPUs (AMD EPYC).", "r²SCAN single point (16 atoms, 294 k-points): 22 s on 16 vCPUs (AMD EPYC).", "Together these used 17 vCPU-minutes."]}}